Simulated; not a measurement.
{"formula": "Mn3Al2Si3O12", "space_group": "Ia-3d", "property": "the elastic constants, and the bulk, shear and Young's moduli", "method": {"name": "small strains, starting from the crystal as relaxed in LAK", "program": "VASP 6.6.1", "run_in": "LAK", "as_run": ["VASP strained the relaxed crystal, in LAK."], "in_general": "The cell is strained slightly along each independent direction, its atoms are relaxed, and the elastic constants are read from the stresses, in the ground state's own method and magnetic order. The moduli are Hill's means for a dense polycrystal at 0 K. They say how a perfect crystal gives at first, and nothing of when it yields or breaks. Our DFT code, VASP or ABINIT gives the forces and stresses, and our own scripts fit the constants to them. Outside our DFT code they also relax the atoms, and they correct VASP's stress for its cutoff."}, "notes": ["VASP strained the relaxed crystal, in LAK."], "structure": {"cell": {"a": 11.663}, "sites": [["Mn", "24c", 0.125, 0, 0.25], ["Al", "16a", 0, 0, 0], ["Si", "24d", 0.375, 0, 0.25], ["O", "96h", 0.0352, 0.0467, 0.6524]], "relaxed_in": "LAK", "starting_structure": "a measured one from the Crystallography Open Database"}, "values": {"bulk_modulus_in_GPa": 178, "shear_modulus_in_GPa": 96, "Young's_modulus_in_GPa": 244}, "notes_on_the_results": {"notes": ["Elastic constants in GPa (atoms relaxed under strains of about 1%, averaged over magnetic domains): C₁₁ = 308, C₁₂ = 112, C₄₄ = 94.4.", "A polycrystal, by Hill's mean: bulk modulus 178 GPa, shear modulus 95.8 GPa, Young's modulus 244 GPa, Poisson's ratio 0.27."]}, "run_times": {"this_calculation": ["The learned potential PET-OMat, finite-difference Hessian to precondition DFT's relaxation, 5 runs (80 atoms): 20 to 35 s each on 4 vCPUs (Intel Xeon), summing to 2.3 min.", "VASP, LAK relaxation in a fixed cell for the elastic constants, 5 runs (80 atoms, 3×3×3 k-mesh, spin-polarised): from 49 min (2 steps) to 2.9 h (7 steps) on 32 vCPUs, summing to 9.7 h.", "Together these used 310 vCPU-hours."]}}